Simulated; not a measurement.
{"film": "amorphous Ga₂O₃", "guest": "Sr", "charge": "+2", "method": "Plane-wave PAW DFT in our DFT code, at Γ, in fixed periodic cells with one added atom of the guest. Many starts were proposed by a learned potential, and r²SCAN found every structure here, with a cutoff of 330 eV, coarse grids and a held total spin. Energies are single points at those structures, with a free spin and the program's search for lower electronic states, in r²SCAN, r²SCAN+rVV10 and PBEsol at 570 eV, and in HSE06 and DD-PBE0 at 510 eV. (The cutoffs are smooth, and the program's warnings quote their upper ends, 10% higher.) Another method may prefer another site, spin or path than r²SCAN's. DD-PBE0 is PBE0 with 1/ε∞ of exact exchange, here 0.29. A full shell with a wide gap was tested for a magnetic state only in r²SCAN. There is no spin–orbit coupling, and no thermal or zero-point term. A cell's highest filled and lowest empty Kohn–Sham levels are given where they lie at the guest, shifted for its images, which can put them outside the gap.", "cells": "The film is modelled by 6 periodic cells, with no surface, which were chosen from 8 for a low energy and a wide gap. First the learned potential PET-MAD-S 1.6 quenched them from the melt at a median rate of about 50 K/ps, with springs to keep hot anions from pairing. r²SCAN, in an earlier build of our DFT code, then aged each by keeping whichever of over 100 local disturbances lowered it, and r²SCAN+rVV10 relaxed it to zero stress. This record uses 2 of them.", "check_against_measurements": "This film and charge haven't been checked. In the method's main check, which it missed, singly charged ions' barriers in SiO₂ and As₂Se₃ were about a quarter too low. Six looser comparisons were from 56% too low to 31% too high, and four disputed or doubtful measurements were missed by factors of 2 to 9.", "known_errors": "Cells' barriers scatter by a median 21% of their mean. A missed chain leaves a barrier too high, and a missed site too low. Searched twice as hard from another seed, 11 barriers under 2.8 eV moved by a mean of 7% (37% at worst). Higher ones are usually too high: 11 moved by a mean of 12% (39% at worst), mostly downwards. The RPA, at r²SCAN's structures, differed from 113 full shells' barriers by a mean of 4%, and VASP's r²SCAN from 14 barriers by 1%. In cells four times as large, 9 barriers at charge +1 moved by a mean of 1.4%, and 3 other saddles weren't found again. Real films have rarer and deeper traps, and other defects, than a few small cells do.", "film_alone": {"atoms_in_a_cell": {"Ga": 42, "O": 63}, "density_g_per_cm3": 5.33, "r²SCAN_permittivity_at_Γ_as_a_median_of_three_cells": {"static": 11.27, "optical": 3.47}, "gap_at_Γ_eV": {"r²SCAN": 2.6, "r²SCAN+rVV10": 2.55, "PBEsol": 1.95, "HSE06": 3.78, "DD-PBE0": 4.93}}, "definitions": "A cell's barrier is the highest top on the lowest chain of hops found that takes the guest from its lowest site to a site at least 10 Å away, and counts from the lowest site. The search, in r²SCAN, pulled the guest from the low sites in many directions, ran elastic bands between some of them, converged the saddles that mattered, and relaxed to both sides of each. The other methods were run only at the first site and r²SCAN's one or two highest tops, so they can miss their own highest. It's that atom's own barrier, with no field and no other defect. The charge is the whole cell's, and the barrier has no correction for its images. The film's strain energy is that of its atoms as they stand, with the guest taken away, over the untouched film. Its lasting change compares the last site with the first, each emptied and relaxed. Two of the film's atoms count as bonded up to 0.33 Å over their covalent radii's sum, unless both are Si, Ge, B or P and they share two or more N, O or C neighbours. A bond is listed as broken or made only if their distance also changes by over 0.5 Å, and a metal's contacts with metals, Si or Ge aren't listed.", "this_charge's_mean_energy_over_the_stablest_at_mid-gap_eV": {"r²SCAN": 0.0, "HSE06": 0.0}, "mean_barrier_eV": {"r²SCAN": 3.27, "r²SCAN+rVV10": 3.26, "PBEsol": 2.87, "HSE06": 3.21, "DD-PBE0": 3.2}, "methods_spread_percent_of_r²SCAN's": 12, "methods_agree_on_the_cells'_order": true, "rates": {"about": "log₁₀ of the rate a second of such a move, from each method's mean barrier, with an assumed prefactor of 10¹³ a second, no field, and the film and the charge unchanged. An error of 0.2 eV is 1.5 powers of ten at 400 °C.", "100 °C": {"r²SCAN": -31.2, "r²SCAN+rVV10": -31.0, "PBEsol": -25.8, "HSE06": -30.4, "DD-PBE0": -30.2, "r²SCAN's_slowest_and_fastest_cells": [-38.5, -23.7]}, "400 °C": {"r²SCAN": -11.5, "r²SCAN+rVV10": -11.4, "PBEsol": -8.5, "HSE06": -11.0, "DD-PBE0": -11.0, "r²SCAN's_slowest_and_fastest_cells": [-15.6, -7.3]}}, "by_cell": {"cell 1": {"search": "4 paths that a learned potential proposed, 266 pulls and 12 bands met 109 sites and 35 converged saddles, in 11,584 force calls, of which the last 4,742 gained little or nothing.", "barrier_eV": {"r²SCAN": 3.82, "r²SCAN+rVV10": 3.83, "PBEsol": 3.39, "HSE06": 3.61, "DD-PBE0": 3.53}, "r²SCAN": {"lowest_site": {"film's_bonds_changed": "none", "neighbours_Å": "O 2.51, O 2.55, O 2.60, O 2.71, O 2.75, O 2.79, O 3.10", "guest's_Bader_charge_e": 1.68, "cell's_moment_μB": 0, "film's_strain_energy_eV": 1.52}, "highest_top": {"distance_from_the_lowest_site_Å": 4.1, "film's_bonds_changed_since_then": {"broken": {"Ga–O": 7}, "made": {"Ga–O": 8}}, "neighbours_Å": "O 2.21, O 2.23, O 2.32, O 2.50, O 2.63, O 3.03", "guest's_Bader_charge_e": 1.6, "cell's_moment_μB": 0, "film's_strain_energy_eV": 4.0}, "hops": [{"top_eV": 3.82, "neighbours_at_the_top_Å": "O 2.21, O 2.23, O 2.32, O 2.50, O 2.63, O 3.03", "next_site_eV": 1.95, "neighbours_there_Å": "O 2.36, O 2.40, O 2.41, O 2.43, O 2.52, O 2.55, O 2.57, O 2.67", "guest_moves_Å": 5.5, "film's_largest_move_Å": 2.3, "lesser_sites_passed": 4}, {"top_eV": 2.57, "neighbours_at_the_top_Å": "O 2.28, O 2.46, O 2.51, O 2.54, O 2.55, O 2.59, O 2.64, O 2.66, O 3.04", "next_site_eV": 2.24, "neighbours_there_Å": "O 2.27, O 2.51, O 2.55, O 2.56, O 2.58, O 2.59, O 2.65, O 2.91, O 2.94", "guest_moves_Å": 0.3, "film's_largest_move_Å": 1.3, "lesser_sites_passed": 2}, {"top_eV": 3.12, "neighbours_at_the_top_Å": "O 2.35, O 2.39, O 2.50, O 2.63, O 2.65, O 2.76, O 2.77, O 3.01", "next_site_eV": 2.59, "neighbours_there_Å": "O 2.39, O 2.41, O 2.51, O 2.57, O 2.65, O 2.81, O 2.83, O 3.05", "guest_moves_Å": 1.5, "film's_largest_move_Å": 1.4}, {"top_eV": 2.87, "next_site_eV": 2.43, "neighbours_there_Å": "O 2.40, O 2.41, O 2.49, O 2.54, O 2.56, O 2.62, O 2.90", "guest_moves_Å": 0.6, "film's_largest_move_Å": 1.5}, {"top_eV": 2.74, "neighbours_at_the_top_Å": "O 2.38, O 2.39, O 2.42, O 2.46, O 2.68, O 3.17", "next_site_eV": 1.52, "neighbours_there_Å": "O 2.40, O 2.48, O 2.56, O 2.61, O 2.63, O 2.67, O 3.07", "guest_moves_Å": 2.4, "film's_largest_move_Å": 1.1, "lesser_sites_passed": 2}, {"top_eV": 2.68, "next_site_eV": 2.26, "neighbours_there_Å": "O 2.31, O 2.47, O 2.49, O 2.50, O 2.68, O 2.84, O 3.07, O 3.09", "guest_moves_Å": 2.3, "film's_largest_move_Å": 1.5, "lesser_sites_passed": 1}], "film's_bonds_changed_at_the_end": {"broken": {"Ga–O": 21}, "made": {"Ga–O": 14}}, "lasting_change_in_the_film_eV": 3.07}}, "cell 2": {"search": "7 paths that a learned potential proposed, 406 pulls and 25 bands met 103 sites and 25 converged saddles, in 12,759 force calls, of which the last 3,560 gained little or nothing.", "barrier_eV": {"r²SCAN": 2.72, "r²SCAN+rVV10": 2.69, "PBEsol": 2.34, "HSE06": 2.82, "DD-PBE0": 2.88}, "r²SCAN": {"lowest_site": {"film's_bonds_changed": "none", "neighbours_Å": "O 2.36, O 2.52, O 2.62, O 2.65, O 2.68, O 2.70, O 2.75", "guest's_Bader_charge_e": 1.65, "cell's_moment_μB": 0, "film's_strain_energy_eV": 1.63}, "highest_top": {"distance_from_the_lowest_site_Å": 5.9, "film's_bonds_changed_since_then": {"broken": {"Ga–O": 4}, "made": {"Ga–O": 6}}, "neighbours_Å": "O 2.26, O 2.36, O 2.38, O 2.58, O 2.77, O 2.84", "guest's_Bader_charge_e": 1.62, "cell's_moment_μB": 0, "film's_strain_energy_eV": 3.86, "atoms_within_3.6_Å_of_the_guest_xyz": "O -1.78 -0.74 -1.17; O -0.79 0.77 2.09; O 2.35 -0.23 -0.35; O 0.91 2.05 -1.28; O 0.72 -2.15 -1.59; O 1.59 1.91 1.38; Ga 2.39 1.62 -0.25; Ga -0.77 -1.51 -2.53; Ga -2.62 0.27 1.99; O -0.05 -2.09 2.59; O 0.70 -0.06 -3.27; Ga -0.11 2.63 2.10; Ga -0.28 -0.50 3.40; Ga 2.46 -1.53 -1.89; Ga -2.63 -2.26 -0.45; O -3.21 -1.19 1.04"}, "hops": [{"neighbours_at_the_top_Å": "O 2.27, O 2.30, O 2.35, O 2.40, O 3.13", "neighbours_there_Å": "O 2.30, O 2.32, O 2.42, O 2.43, O 2.47, O 2.60", "guest_moves_Å": 3.8, "film's_largest_move_Å": 1.3}, {"neighbours_there_Å": "O 2.36, O 2.49, O 2.54, O 2.55, O 2.59, O 2.70, O 2.78, O 2.84, O 2.84", "guest_moves_Å": 2.8, "film's_largest_move_Å": 1.4, "lesser_sites_passed": 2}, {"neighbours_at_the_top_Å": "O 2.26, O 2.36, O 2.38, O 2.58, O 2.77, O 2.84", "neighbours_there_Å": "O 2.33, O 2.43, O 2.52, O 2.53, O 2.57, O 2.73, O 2.87, O 2.99", "guest_moves_Å": 4.1, "film's_largest_move_Å": 0.8, "lesser_sites_passed": 7}, {"neighbours_at_the_top_Å": "O 2.37, O 2.39, O 2.57, O 2.61, O 2.68, O 2.88, O 2.89, O 2.89", "neighbours_there_Å": "O 2.23, O 2.49, O 2.51, O 2.56, O 2.67, O 2.91, O 3.03, O 3.11", "guest_moves_Å": 1.9, "film's_largest_move_Å": 1.9, "lesser_sites_passed": 3}, {"neighbours_at_the_top_Å": "O 2.36, O 2.53, O 2.55, O 2.57, O 2.63, O 2.87, O 2.90", "neighbours_there_Å": "O 2.35, O 2.53, O 2.59, O 2.67, O 2.69, O 2.78, O 2.98", "guest_moves_Å": 0.3, "film's_largest_move_Å": 1.2, "lesser_sites_passed": 2}, {"neighbours_at_the_top_Å": "O 2.38, O 2.42, O 2.47, O 2.56, O 2.85, O 2.91", "neighbours_there_Å": "O 2.41, O 2.43, O 2.49, O 2.51, O 2.88, O 2.89, O 2.92, O 3.18", "guest_moves_Å": 3.5, "film's_largest_move_Å": 0.5}], "film's_bonds_changed_at_the_end": {"broken": {"Ga–O": 9}, "made": {"Ga–O": 11}}, "lasting_change_in_the_film_eV": 0.8}}}, "doubts": ["Some of these results are doubtful; see the notes after them."], "notes_on_the_results": {"doubts": ["In cell 1 the guest leaves the film damaged, so a lower way probably exists, which may be a collective one.", "In cell 2 the guest leaves the film damaged, so a lower way probably exists, which may be a collective one."]}, "run_times": ["further relaxations at one charge, in r²SCAN at the searches' cutoff, in our DFT code, 2 runs (106 atoms): 41 to 55 s each on one H100.", "a stretch of the search for hops, in r²SCAN at the searches' cutoff, in our DFT code, 5 runs (106 atoms): 290 to 696 s each on one H100.", "searches for saddles and their ends with a learned potential, and not DFT, 4 runs (106 atoms): 474 to 607 s each on one shared H100.", "saddles from proposed paths, in r²SCAN at the searches' cutoff, in our DFT code, 2 runs (106 atoms): 79 to 89 s each on one H100.", "single points in r²SCAN, with the search for lower states, in our DFT code, 8 runs (105 to 106 atoms): 62 to 356 s each on 8 vCPUs (AMD EPYC 9755).", "single points in r²SCAN, then r²SCAN+rVV10, then PBEsol, with the search for lower states, in our DFT code, 4 runs (106 atoms): 73 to 109 s each on 8 vCPUs (AMD EPYC 9755).", "single points in HSE06, then DD-PBE0, with the search for lower states, in our DFT code, 4 runs (106 atoms): 16 to 23 s each on one H100.", "relaxations of the film with the guest taken out, in r²SCAN at the searches' cutoff, in our DFT code, 2 runs (105 atoms): 253 to 293 s each on 4 vCPUs (AMD EPYC 9755).", "bands that could complete a lower chain, in r²SCAN at the searches' cutoff, in our DFT code (106 atoms): 22 s on one H100."]}